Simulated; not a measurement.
{"formula": "Ba2CuFe2F14", "space_group": "C2/c", "property": "effective masses", "method": {"name": "r²SCAN+U without spin–orbit coupling or phonons, as the bare bands' conductivity masses, averaged over each edge's carriers at 300 K", "program": "The DFT code and BoltzTraP2 26.3.1", "known_error": "Our tests don't cover masses that fail their checks, or that are from a gap under 0.1 eV."}, "notes": ["Carrier masses, by BoltzTraP2 on the DFT code's bands in r²SCAN+U without spin–orbit coupling, whose gap is 0.06 eV. They are averaged over the carriers in all of a band edge's valleys at 300 K, with one relaxation time. Below, k is in the reciprocal axes of the conventional cell. The figures in these notes are only a guide, and aren't given as values.", "Values are capped at 50 mₑ. A heavier mass is only rough, and the interpolation's noise can make it far too light.", "These masses can depend strongly on the U, and with the same U two codes differed by a quarter in one of our tests. Real carriers in such a crystal may hop as small polarons, which are left out.", "The remaining notes are on the crystal's structure and ground state.", "r²SCAN+U can choose the wrong magnetic order, or give one to a crystal that really has none."], "caution": "Some of these results are doubtful; see the notes after them.", "values": {"electron_mass_mₑ": null, "hole_mass_mₑ": null}, "structure": {"cell": {"a": 13.963, "b": 5.136, "c": 15.174, "beta": 93.85}, "sites": [["Ba", "8f", 0.181, 0.4916, 0.1245], ["Cu", "4a", 0, 0, 0], ["Fe", "8f", 0.1175, 0.5061, 0.3749], ["F", "8f", -0.0052, 0.4662, 0.833], ["F", "8f", 0.0771, 0.0396, 0.1037], ["F", "8f", 0.0693, 0.3105, 0.4795], ["F", "8f", 0.1446, 0.2126, 0.315], ["F", "8f", 0.1, 0.1907, 0.9443], ["F", "8f", 0.1814, 0.2998, 0.7884], ["F", "8f", 0.2352, 0.4818, 0.4414]], "relaxed_in": "r²SCAN+U (U = 2.5 eV on Fe)", "starting_structure": "a calculated one from the Materials Project"}, "ground_state": {"method": "r²SCAN+U", "program": "dft", "energy_above_hull_meV_per_atom": 45, "magnetic_order": "ferrimagnetic", "kind_of_order_is_decided_in_this_method": false}, "notes_on_the_results": {"notes": ["Electrons, whose edge lies at the zone-boundary point k = (0.5, 0.5, 0): 21.5 mₑ along b, 29.4 along a and 1200 normal to the ab plane, with a harmonic mean of 36.9. Their density-of-states mass, that of one band with both spins which would hold as many carriers as all their valleys do, is 12.3 mₑ. At the edge's own wavevector, the next band of its spin lies 0.03 eV higher. Among the states within 0.1 eV of the edge, that vertical distance falls to zero. The other spin's edge lies about 2.83 eV higher.", "Holes, whose edge lies at Γ: 4.48 mₑ along a, 16.1 along b and 530 normal to the ab plane, with a harmonic mean of 10.4. Their density-of-states mass, that of one band with both spins which would hold as many carriers as all their valleys do, is 9.79 mₑ. At the edge's own wavevector, the next band of its spin lies 0.01 eV lower. Among the states within 0.1 eV of the edge, that vertical distance falls to zero. The other spin's edge lies about 0.44 eV lower.", "With a gap under 0.1 eV the masses are unsure, since a slight error in the levels could close it, or change a light mass greatly.", "The remaining notes are on the crystal's structure and ground state.", "The crystal's relaxation moved far from the starting structure.", "The magnetic order is undecided, since the lowest states are too close to rank with confidence.", "The crystal has moments on Cu, which has no U, and in our tests on such compounds so narrow a gap in r²SCAN+U was typically a seventh of HSE06's."]}, "run_times": {"this_property": ["r²SCAN+U single point with band energies, 8 runs (38 atoms, 180 k-points, spin-polarised): from 63 s (bands at 2 k-points) to 3.7 min (bands at 160 k-points) on 16 vCPUs (AMD EPYC), summing to 19 min.", "BoltzTraP2, band interpolation and Boltzmann transport (38 atoms, 6 bands, 228 irreducible k-points): 3 s on 4 vCPUs (Intel Xeon).", "Together these used 5.1 vCPU-hours."]}}